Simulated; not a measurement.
{"formula": "C9H13NO4", "space_group": "P2_1", "property": "band gap", "method": {"name": "HSE06, without phonons or spin–orbit coupling, but for the values that name the coupling", "program": "dft", "known_error": "In our tests on crystals of molecules or rare-gas atoms, HSE06's gap was 2 to 4.6 eV narrower than our G₀W₀'s and 3.8 narrower than one measured band gap, though 0.3 above one edge of absorption."}, "notes": ["Coordinates of k are in the reciprocal axes of the conventional cell."], "structure": {"cell": {"a": 6.109, "b": 8.072, "c": 10.159, "beta": 105.14}, "sites": [["C", "2a", -0.0005, 0, 0.199], ["C", "2a", 0.0629, 0.7429, 0.6521], ["C", "2a", 0.0528, 0.682, 0.7883], ["C", "2a", 0.1136, 0.9946, 0.0826], ["C", "2a", 0.2317, 0.8381, 0.6361], ["C", "2a", 0.1996, 0.6532, 0.2642], ["C", "2a", 0.2116, 0.1671, 0.0882], ["C", "2a", 0.3025, 0.8231, 0.2614], ["C", "2a", 0.4523, 0.3327, 0.6587], ["H", "2a", -0.0003, 0.9666, -0.0166], ["H", "2a", 0.0198, 0.6537, 0.2101], ["H", "2a", 0.0761, 0.2072, 0.4338], ["H", "2a", 0.1501, 0.4215, 0.8164], ["H", "2a", 0.2097, 0.7116, 0.8654], ["H", "2a", 0.2345, 0.8837, 0.5363], ["H", "2a", 0.2168, 0.6146, 0.3694], ["H", "2a", 0.286, 0.5635, 0.2151], ["H", "2a", 0.3693, 0.873, 0.7232], ["H", "2a", 0.3523, 0.2447, 0.7003], ["H", "2a", 0.3876, 0.458, 0.6629], ["H", "2a", 0.4379, 0.3002, 0.5525], ["H", "2a", 0.4839, 0.8904, 1.0172], ["O", "2a", 0.1337, 0.2673, 0.172], ["O", "2a", 0.1793, 0.9474, 0.3109], ["O", "2a", 0.2808, 0.8684, 0.1191], ["O", "2a", 0.4161, 0.3762, 0.043], ["N", "2a", 0.35, 0.2094, 0.0198]], "relaxed_in": "r²SCAN+rVV10", "starting_structure": "a measured one from the Crystallography Open Database"}, "values": {"band_gap_eV": 5.46, "gap_type": "direct", "valence_top_at": "zone-boundary point k = (0, 0, 0.5)", "conduction_bottom_at": "zone-boundary point k = (0, 0, 0.5)", "least_direct_gap_eV": 5.46, "band_gap_with_spin_orbit_eV": 5.46}, "ground_state": {"method": "r²SCAN+rVV10", "program": "dft", "energy_above_hull_meV_per_atom": 300, "band_gap_eV": 4.26, "magnetic_order": "none"}, "notes_on_the_results": {"notes": ["Spin–orbit coupling doesn't change the gap in r²SCAN on this structure, and so is taken not to change HSE06's.", "The remaining notes are on the crystal's structure and ground state.", "Its volume ends 8% smaller than in the measured structure from which it began. The calculation leaves out thermal and zero-point expansion."]}, "run_times": {"this_property": ["HSE06 single point with band energies (54 atoms, 12 k-points, bands at 6 k-points): 18 s on 16 vCPUs (AMD EPYC).", "r²SCAN single point, 2 runs (54 atoms): 5 s (24 k-points) and 13 s (90 k-points) on 16 vCPUs (AMD EPYC).", "r²SCAN single point with band energies, 2 runs (54 atoms, 24 k-points): 9 s (bands at 18 k-points) and 20 s (bands at 81 k-points) on 16 vCPUs (AMD EPYC).", "r²SCAN+SOC single point with band energies (54 atoms, 24 k-points, with a search for the band edges over many further k-points): 3.6 min on 16 vCPUs (Intel Xeon).", "Together these used 75 vCPU-minutes.", "Of these, the runs added for a study of the band edges with spin–orbit coupling (methods run: r²SCAN, r²SCAN+SOC) used 70 vCPU-minutes.", "A calculation may also rest on runs that weren't added for it."]}}